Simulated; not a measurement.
{"formula": "Sr2Cu2Al3", "space_group": "C2/m", "property": "electric field gradients and quadrupole couplings", "method": {"name": "r²SCAN", "program": "dft", "known_error": "In our tests on 74 crystals, 83 quadrupole couplings of various elements lay typically 10% from the measured ones, and within 25% four times in five, though small ones can be far off."}, "notes": ["The gradients are for atoms at rest. Vzz is the tensor's principal value of largest size. A coupling is the size of eQVzz/h, for the isotope's tabulated quadrupole moment Q (Stone, IAEA, INDC(NDS)-0833, 2021). A site's number counts its element's sites in the structure's order."], "caution": "Some of these results are doubtful; see the notes after them.", "values": {"sites": {"Sr": {"Vzz_1e21_V_per_m2": 8.89, "asymmetry": 0.95, "isotope": "87Sr", "quadrupole_coupling_size_MHz": 65.6, "highest_NQR_line_MHz": 10.1}, "Cu": {"Vzz_1e21_V_per_m2": 1.93, "asymmetry": 0.52, "Vzz_axis": "at 80° to its shortest bond (to Al)", "isotope": "63Cu", "quadrupole_coupling_size_MHz": 10.3, "highest_NQR_line_MHz": 5.38}, "Al1": {"Vzz_1e21_V_per_m2": -1.74, "asymmetry": 0.89, "isotope": "27Al", "quadrupole_coupling_size_MHz": 6.17, "highest_NQR_line_MHz": 1.66}, "Al2": {"Vzz_1e21_V_per_m2": 1.54, "asymmetry": 0.16, "isotope": "27Al", "quadrupole_coupling_size_MHz": 5.48, "highest_NQR_line_MHz": 1.63}}}, "structure": {"cell": {"a": 11.487, "b": 4.192, "c": 7.596, "beta": 123.81}, "sites": [["Sr", "4i", 0.3674, 0, 0.2366], ["Cu", "4i", 0.3755, 0, 0.7989], ["Al", "2a", 0, 0, 0], ["Al", "4i", 0.1577, 0, 0.4301]], "relaxed_in": "r²SCAN", "starting_structure": "a calculated one from the Alexandria database"}, "ground_state": {"method": "r²SCAN", "program": "dft", "energy_above_hull_meV_per_atom": 40, "magnetic_order": "none"}, "notes_on_the_results": {"notes": ["By Löwdin's projections, Cu's d orbitals hold 9.71 electrons, and dxy + dx²−y² − (dxz + dyz)/2 − dz² is −0.06, with z along the axis of Vzz. These counts move charge from anions to cations, so they compare only between sites with like neighbours, and to about 0.03 electron. A positive imbalance makes Vzz more positive, but uneven p orbitals, which aren't counted, often outweigh it.", "At Sr, Al1 and Al2, a coarser mesh of k-points may change the gradient by up to a quarter, or by 0.04 × 10²¹ V/m² where it is small.", "Where the asymmetry is near 1, Vzz's sign and axis say little."]}, "run_times": {"this_property": ["r²SCAN single point with electric field gradients, 2 runs (7 atoms): 12 s (1,344 k-points) and 24 s (2,673 k-points) on 16 vCPUs (AMD EPYC).", "r²SCAN single point (7 atoms, 672 k-points): 12 s on 16 vCPUs (AMD EPYC).", "Together these used 13 vCPU-minutes."]}}